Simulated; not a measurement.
{"material": "RuGa on Ge(111)", "family": "metallic compounds on silicon and germanium", "design": {"semiconductor": "Ge", "face": "(111)", "contact": "RuGa"}, "name": "RuGa on Ge(111)", "semiconductor": "Ge", "semiconductor_face": "(111)", "contact": "RuGa", "contact_structure": "relaxed from COD 1523920", "contact_space_group": "Pm-3m", "spin": "none, so any magnetic order is left out", "terminating_element": null, "segregated_element": null, "method": "Periodic cells of alternating semiconductor and contact, each with two interfaces and its own orientation of the contact, which takes the strain. The learned potential PET-MAD chose each cell's endings and arrangement. Our DFT code then relaxed all but the semiconductor's middle in r²SCAN (PAW, 480 eV). A barrier joins r²SCAN's Fermi level to the bulk's HSE06 band edges through the electrostatic potential in that middle, with spin–orbit coupling in the valence edge. It and the interface energy are means of the cell's two interfaces. The interface energy is against the bulk semiconductor and the strained contact, whose strain energy is the learned potential's, at the chemical potentials given, which are in the middle of any range that is left free, and against the pure element for any added atoms. That with no reservoir has each cell at the potentials that favour it least, of those that the two crystals allow. A relaxation has settled once its forces are under 0.12 eV/Å and the next step promises under 0.03 eV, or once they are under 0.35 eV/Å and two steps have gained under 0.03 eV.", "check_against_measurements": {"summary": "This method failed its comparison with measurements on such contacts. Against published barriers of 12 compound contacts on Si and Ge, half of them sputtered nitrides and most with one reading, it was 0.30 eV off (root mean square). The difference between two contacts was 0.36 eV off, which is worse than the 0.26 eV of predicting none, and had the right sign in only 7 of 18 pairs that differ by 0.2 eV or more. Three of the nitrides, including the worst miss, had an amorphous layer at the interface, which the calculation lacks, but it fails without them too. SiGe and interface energies are unchecked. So these values are this method's, and aren't known to be a real contact's.", "properties": {}}, "known_limit": "In the comparison with measurements, six of the seven contacts on Ge whose electron barriers were calculated under 0.35 eV measure 0.49 to 0.60 eV. So a low calculated electron barrier on Ge, or a high one for holes, is probably not a real contact's.", "notes": ["every interface is clean and at 0 K; the search lets the outer 3 to 4 Å of each crystal mix, which for a reactive metal can take up most or all of the contact, as that may be only 11 Å thick", "the search is short and can miss the lowest arrangement, and the barriers have no image lowering or band bending", "the k-mesh is shifted to leave out the zone's centre, so states at a band's very edge aren't sampled; a negative barrier means that the Fermi level lies in the band, and its size is rough", "VASP supplied the band edges' small steps from the k-mesh to the true extrema, and the spin–orbit shift"], "caution": "Some of these results are doubtful; see the notes after them.", "electron_barrier_eV": 0.66, "hole_barrier_eV": -0.01, "hse06_band_gap_eV": 0.65, "interface_energy_J_per_m2": 0.73, "interface_energy_with_no_reservoir_J_per_m2": 0.79, "values_are": "means over the cells", "cells_without_a_result": 0, "barrier_standard_error_eV": 0.07, "barrier_standard_error_is": "from the 0.14 eV by which such a contact's cells usually scatter", "chemical_potentials_against_the_elements_eV": {"Ge": 0.0, "Ru": -0.32, "Ga": -0.32}, "cells": [{"contact_face": "(210)", "contact_strains_percent": [3.7, 0.4], "area_angstrom2": 83.7, "formula": "Ga35Ge86Ru38", "electron_barrier_eV": 0.68, "hole_barrier_eV": -0.02, "interface_energy_J_per_m2": 0.74, "rough_electron_barriers_at_the_semiconductors_upper_and_lower_faces_from_the_field_in_its_middle_eV": [0.82, 0.54], "k_mesh": [4, 2, 1], "largest_force_eV_per_angstrom": 0.05, "relaxation_settled": true, "thickest_mixed_layer_angstrom": 0.9, "contact_atoms": 73, "contact_atoms_over_3.6_angstrom_from_the_semiconductors": 41, "structure_from_the_learned_potential": {"lattice_angstrom": [[0.0, 6.951, 0.0], [-12.04, 0.0, 0.0], [0.383, -0.679, 35.608]], "species": ["Ru", "Ru", "Ru", "Ru", "Ga", "Ga", "Ga", "Ga", "Ru", "Ru", "Ru", "Ru", "Ga", "Ga", "Ga", "Ga", "Ru", "Ru", "Ru", "Ru", "Ga", "Ge", "Ga", "Ga", "Ge", "Ge", "Ge", "Ge", "Ge", "Ge", "Ge", "Ge", "Ge", "Ge", "Ge", "Ge", "Ge", "Ge", "Ge", "Ge", "Ge", "Ge", "Ge", "Ge", "Ge", "Ge", "Ge", "Ge", "Ge", "Ge", "Ge", "Ge", "Ge", "Ge", "Ge", "Ge", "Ge", "Ge", "Ge", "Ge", "Ge", "Ge", "Ge", "Ge", "Ge", "Ge", "Ge", "Ge", "Ge", "Ge", "Ge", "Ge", "Ge", "Ge", "Ge", "Ge", "Ge", "Ge", "Ge", "Ge", "Ge", "Ge", "Ge", "Ge", "Ge", "Ge", "Ge", "Ge", "Ge", "Ge", "Ge", "Ge", "Ge", "Ge", "Ge", "Ge", "Ge", "Ge", "Ge", "Ge", "Ge", "Ge", "Ge", "Ge", "Ge", "Ru", "Ru", "Ge", "Ge", "Ge", "Ge", "Ru", "Ru", "Ru", "Ru", "Ga", "Ga", "Ga", "Ga", "Ru", "Ru", "Ru", "Ru", "Ga", "Ga", "Ga", "Ga", "Ru", "Ru", "Ru", "Ru", "Ga", "Ga", "Ga", "Ga", "Ru", "Ru", "Ru", "Ru", "Ga", "Ga", "Ga", "Ga", "Ru", "Ru", "Ru", "Ru", "Ga", "Ga", "Ga", "Ga", "Ru", "Ru", "Ru", "Ru", "Ga", "Ga", "Ga", "Ga"], "cartesian_positions_angstrom": [[-11.52, 0.057, -15.008], [-8.518, 0.046, -14.989], [-5.506, 0.079, -15.017], [-2.482, 0.084, -15.025], [-10.025, 4.905, -14.407], [-3.989, 4.98, -14.404], [-0.993, 4.936, -14.394], [-6.999, 4.929, -14.377], [-5.517, 2.903, -13.603], [-2.473, 2.911, -13.616], [-11.521, 2.847, -13.444], [-8.513, 2.834, -13.412], [-10.024, 0.77, -13.04], [-3.993, 0.89, -13.114], [-0.985, 0.854, -13.082], [-7.007, 0.847, -13.07], [-11.512, 5.606, -12.382], [-8.526, 5.594, -12.376], [-5.515, 5.811, -12.29], [-2.478, 5.82, -12.295], [-3.993, 3.779, -11.864], [-10.028, 3.594, -11.6], [-1.142, 3.622, -11.579], [-6.848, 3.614, -11.564], [-10.019, -0.806, -10.554], [-3.997, 6.556, -10.645], [-0.873, 6.414, -10.66], [-7.123, 6.406, -10.657], [-10.028, 3.542, -8.9], [-6.084, 3.448, -8.934], [-1.931, 3.447, -8.943], [-10.029, 1.247, -7.862], [-7.958, 6.933, -8.447], [-0.062, 6.934, -8.441], [-4.009, 0.021, -8.322], [-4.007, 4.528, -7.894], [-12.048, 4.546, -7.801], [-8.01, 4.548, -7.798], [-2.001, 1.273, -7.738], [-6.021, 1.27, -7.738], [-6.02, 1.158, -5.325], [-8.027, 4.634, -5.325], [-2.007, 1.158, -5.325], [-4.013, 4.634, -5.325], [-10.033, 1.158, -5.325], [0.0, 4.634, -5.325], [-4.013, 2.317, -4.506], [-6.02, 5.793, -4.506], [0.0, 2.317, -4.506], [-2.007, 5.793, -4.506], [-8.027, 2.317, -4.506], [-10.033, 5.793, -4.506], [-4.013, 2.317, -2.048], [-6.02, 5.793, -2.048], [0.0, 2.317, -2.048], [-2.007, 5.793, -2.048], [-8.027, 2.317, -2.048], [-10.033, 5.793, -2.048], [-2.007, 3.476, -1.229], [-4.013, 6.951, -1.229], [-10.033, 3.476, -1.229], [0.0, 6.951, -1.229], [-6.02, 3.476, -1.229], [-8.027, 6.951, -1.229], [-2.007, 3.476, 1.229], [-4.013, 6.951, 1.229], [-10.033, 3.476, 1.229], [0.0, 6.951, 1.229], [-6.02, 3.476, 1.229], [-8.027, 6.951, 1.229], [0.0, 4.634, 2.048], [-2.007, 1.158, 2.048], [-8.027, 4.634, 2.048], [-10.033, 1.158, 2.048], [-4.013, 4.634, 2.048], [-6.02, 1.158, 2.048], [0.0, 4.634, 4.506], [-2.007, 1.158, 4.506], [-8.027, 4.634, 4.506], [-10.033, 1.158, 4.506], [-4.013, 4.634, 4.506], [-6.02, 1.158, 4.506], [-10.033, 5.793, 5.325], [0.0, 2.317, 5.325], [-6.02, 5.793, 5.325], [-8.027, 2.317, 5.325], [-2.007, 5.793, 5.325], [-4.013, 2.317, 5.325], [-7.98, 2.206, 7.67], [-11.981, 2.263, 7.741], [-10.024, 5.84, 7.822], [-4.038, 2.246, 7.824], [-6.115, 5.819, 7.845], [-2.096, 5.91, 7.932], [-9.931, 3.452, 8.388], [-1.931, 3.494, 8.512], [-6.071, 3.448, 8.528], [-8.083, 0.024, 8.852], [-11.997, 0.025, 8.84], [-4.224, 6.962, 8.969], [-9.465, 2.798, 10.672], [-0.82, 3.597, 10.7], [-6.491, 2.468, 10.758], [-3.458, 2.381, 11.061], [-10.929, 0.72, 11.262], [-8.234, 0.574, 11.263], [-4.935, 0.512, 11.351], [-6.604, 5.548, 12.061], [-9.489, 5.416, 12.042], [-0.781, 5.634, 12.055], [-3.688, 5.477, 12.152], [-11.156, 3.37, 12.407], [-8.069, 3.426, 12.532], [-5.134, 3.458, 12.616], [-2.161, 3.497, 12.741], [-6.614, 1.293, 13.384], [-0.682, 1.444, 13.418], [-3.636, 1.312, 13.474], [-9.52, 1.402, 13.454], [-11.151, 6.323, 13.689], [-2.109, 6.259, 13.972], [-8.143, 6.175, 13.97], [-5.151, 6.192, 14.027], [-9.636, 4.146, 14.656], [-0.579, 4.18, 14.687], [-6.624, 4.142, 14.73], [-3.644, 4.149, 14.769], [-11.12, 2.119, 15.267], [-5.142, 2.087, 15.35], [-8.088, 2.092, 15.353], [-2.125, 2.088, 15.381], [-0.573, 0.033, 15.983], [-9.641, 0.022, 15.988], [-6.647, 0.003, 16.048], [-3.626, 0.018, 16.047], [-8.142, 4.882, 16.672], [-5.13, 4.904, 16.69], [-2.098, 4.921, 16.653], [-11.129, 4.932, 16.588], [-9.638, 2.811, 17.309], [-6.628, 2.814, 17.35], [-3.624, 2.819, 17.329], [-0.585, 2.825, 17.297], [-8.145, 0.741, 18.009], [-5.127, 0.749, 17.998], [-2.098, 0.75, 17.99], [-11.131, 0.755, 17.969], [-9.641, 5.607, 18.63], [-6.649, 5.606, 18.647], [-3.608, 5.62, 18.631], [-0.581, 5.617, 18.614], [-8.135, 3.486, 19.335], [-5.12, 3.529, 19.302], [-2.102, 3.538, 19.275], [-11.138, 3.51, 19.296], [-9.641, 1.467, 20.033], [-6.645, 1.469, 19.988], [-3.609, 1.491, 19.955], [-0.583, 1.48, 19.966]]}, "structure_relaxed_in_r2scan": {"lattice_angstrom": [[0.0, 6.951, 0.0], [-12.04, 0.0, 0.0], [0.373, -0.731, 35.586]], "species": ["Ru", "Ru", "Ru", "Ru", "Ga", "Ga", "Ga", "Ga", "Ru", "Ru", "Ru", "Ru", "Ga", "Ga", "Ga", "Ga", "Ru", "Ru", "Ru", "Ru", "Ga", "Ge", "Ga", "Ga", "Ge", "Ge", "Ge", "Ge", "Ge", "Ge", "Ge", "Ge", "Ge", "Ge", "Ge", "Ge", "Ge", "Ge", "Ge", "Ge", "Ge", "Ge", "Ge", "Ge", "Ge", "Ge", "Ge", "Ge", "Ge", "Ge", "Ge", "Ge", "Ge", "Ge", "Ge", "Ge", "Ge", "Ge", "Ge", "Ge", "Ge", "Ge", "Ge", "Ge", "Ge", "Ge", "Ge", "Ge", "Ge", "Ge", "Ge", "Ge", "Ge", "Ge", "Ge", "Ge", "Ge", "Ge", "Ge", "Ge", "Ge", "Ge", "Ge", "Ge", "Ge", "Ge", "Ge", "Ge", "Ge", "Ge", "Ge", "Ge", "Ge", "Ge", "Ge", "Ge", "Ge", "Ge", "Ge", "Ge", "Ge", "Ge", "Ge", "Ge", "Ge", "Ru", "Ru", "Ge", "Ge", "Ge", "Ge", "Ru", "Ru", "Ru", "Ru", "Ga", "Ga", "Ga", "Ga", "Ru", "Ru", "Ru", "Ru", "Ga", "Ga", "Ga", "Ga", "Ru", "Ru", "Ru", "Ru", "Ga", "Ga", "Ga", "Ga", "Ru", "Ru", "Ru", "Ru", "Ga", "Ga", "Ga", "Ga", "Ru", "Ru", "Ru", "Ru", "Ga", "Ga", "Ga", "Ga", "Ru", "Ru", "Ru", "Ru", "Ga", "Ga", "Ga", "Ga"], "cartesian_positions_angstrom": [[-11.524, 0.105, -14.992], [-8.514, 0.115, -14.979], [-5.506, 0.104, -15.015], [-2.483, 0.097, -15.015], [-10.034, 4.916, -14.391], [-3.988, 5.006, -14.375], [-1.004, 4.948, -14.372], [-6.985, 4.948, -14.355], [-5.52, 2.906, -13.607], [-2.473, 2.923, -13.639], [-11.549, 2.82, -13.388], [-8.503, 2.81, -13.35], [-10.036, 0.739, -13.004], [-3.994, 0.9, -13.11], [-1.003, 0.855, -13.066], [-6.995, 0.848, -13.052], [-11.519, 5.559, -12.406], [-8.522, 5.57, -12.42], [-5.53, 5.826, -12.297], [-2.466, 5.835, -12.298], [-3.993, 3.789, -11.887], [-10.031, 3.534, -11.58], [-1.187, 3.609, -11.516], [-6.81, 3.599, -11.504], [-10.019, -1.008, -10.509], [-3.998, 6.543, -10.652], [-0.826, 6.452, -10.681], [-7.173, 6.429, -10.677], [-10.029, 3.57, -8.844], [-6.11, 3.436, -8.922], [-1.909, 3.433, -8.929], [-10.027, 1.239, -7.855], [-7.968, 6.922, -8.424], [-0.048, 6.926, -8.421], [-4.007, -0.005, -8.319], [-4.009, 4.485, -7.906], [-12.055, 4.542, -7.778], [-8.005, 4.541, -7.775], [-1.995, 1.252, -7.739], [-6.022, 1.251, -7.74], [-6.02, 1.158, -5.325], [-8.027, 4.634, -5.325], [-2.007, 1.158, -5.325], [-4.013, 4.634, -5.325], [-10.033, 1.158, -5.325], [0.0, 4.634, -5.325], [-4.013, 2.317, -4.506], [-6.02, 5.793, -4.506], [0.0, 2.317, -4.506], [-2.007, 5.793, -4.506], [-8.027, 2.317, -4.506], [-10.033, 5.793, -4.506], [-4.013, 2.317, -2.048], [-6.02, 5.793, -2.048], [0.0, 2.317, -2.048], [-2.007, 5.793, -2.048], [-8.027, 2.317, -2.048], [-10.033, 5.793, -2.048], [-2.007, 3.476, -1.229], [-4.013, 6.951, -1.229], [-10.033, 3.476, -1.229], [0.0, 6.951, -1.229], [-6.02, 3.476, -1.229], [-8.027, 6.951, -1.229], [-2.007, 3.476, 1.229], [-4.013, 6.951, 1.229], [-10.033, 3.476, 1.229], [0.0, 6.951, 1.229], [-6.02, 3.476, 1.229], [-8.027, 6.951, 1.229], [0.0, 4.634, 2.048], [-2.007, 1.158, 2.048], [-8.027, 4.634, 2.048], [-10.033, 1.158, 2.048], [-4.013, 4.634, 2.048], [-6.02, 1.158, 2.048], [0.0, 4.634, 4.506], [-2.007, 1.158, 4.506], [-8.027, 4.634, 4.506], [-10.033, 1.158, 4.506], [-4.013, 4.634, 4.506], [-6.02, 1.158, 4.506], [-10.033, 5.793, 5.325], [0.0, 2.317, 5.325], [-6.02, 5.793, 5.325], [-8.027, 2.317, 5.325], [-2.007, 5.793, 5.325], [-4.013, 2.317, 5.325], [-7.989, 2.2, 7.667], [-11.988, 2.26, 7.743], [-9.999, 5.854, 7.827], [-4.056, 2.234, 7.802], [-6.09, 5.835, 7.844], [-2.095, 5.917, 7.942], [-9.938, 3.457, 8.385], [-1.942, 3.492, 8.504], [-6.077, 3.454, 8.516], [-8.057, 0.021, 8.84], [-11.979, 0.014, 8.812], [-4.192, 6.971, 8.953], [-9.471, 2.817, 10.67], [-0.857, 3.621, 10.728], [-6.51, 2.494, 10.742], [-3.446, 2.436, 11.074], [-10.906, 0.714, 11.244], [-8.222, 0.582, 11.277], [-4.931, 0.572, 11.345], [-6.63, 5.566, 12.027], [-9.501, 5.4, 12.024], [-0.836, 5.653, 12.014], [-3.685, 5.531, 12.153], [-11.162, 3.274, 12.44], [-8.077, 3.4, 12.544], [-5.144, 3.53, 12.572], [-2.17, 3.476, 12.833], [-6.622, 1.297, 13.357], [-0.69, 1.437, 13.413], [-3.658, 1.339, 13.48], [-9.515, 1.39, 13.452], [-11.177, 6.31, 13.65], [-2.137, 6.292, 13.968], [-8.179, 6.136, 13.972], [-5.175, 6.224, 14.03], [-9.656, 4.109, 14.633], [-0.544, 4.18, 14.657], [-6.645, 4.151, 14.704], [-3.68, 4.16, 14.75], [-11.123, 2.073, 15.289], [-5.155, 2.111, 15.345], [-8.076, 2.054, 15.37], [-2.123, 2.044, 15.409], [-0.575, 0.003, 15.974], [-9.65, -0.007, 15.965], [-6.654, -0.014, 16.032], [-3.645, 0.007, 16.035], [-8.164, 4.856, 16.663], [-5.146, 4.892, 16.677], [-2.104, 4.888, 16.604], [-11.14, 4.915, 16.572], [-9.644, 2.802, 17.316], [-6.636, 2.812, 17.362], [-3.638, 2.815, 17.324], [-0.59, 2.814, 17.3], [-8.167, 0.723, 17.984], [-5.134, 0.734, 17.986], [-2.112, 0.717, 18.003], [-11.135, 0.722, 17.966], [-9.646, 5.578, 18.625], [-6.667, 5.574, 18.632], [-3.617, 5.582, 18.602], [-0.599, 5.583, 18.592], [-8.149, 3.464, 19.348], [-5.131, 3.509, 19.303], [-2.109, 3.522, 19.26], [-11.147, 3.5, 19.285], [-9.654, 1.451, 20.054], [-6.663, 1.444, 19.978], [-3.62, 1.462, 19.951], [-0.58, 1.454, 19.96]]}}, {"contact_face": "(210)", "contact_strains_percent": [3.7, 0.4], "area_angstrom2": 83.7, "formula": "Ga38Ge88Ru37", "electron_barrier_eV": 0.61, "hole_barrier_eV": 0.04, "interface_energy_J_per_m2": 0.77, "k_mesh": [4, 2, 1], "largest_force_eV_per_angstrom": 0.026, "relaxation_settled": true, "thickest_mixed_layer_angstrom": 1.3, "contact_atoms": 75, "contact_atoms_over_3.6_angstrom_from_the_semiconductors": 43, "structure_from_the_learned_potential": {"lattice_angstrom": [[0.0, 6.951, 0.0], [-12.04, 0.0, 0.0], [2.21, 1.324, 36.558]], "species": ["Ru", "Ru", "Ru", "Ru", "Ga", "Ga", "Ga", "Ga", "Ru", "Ru", "Ru", "Ru", "Ga", "Ga", "Ga", "Ga", "Ru", "Ru", "Ru", "Ru", "Ge", "Ga", "Ga", "Ge", "Ru", "Ge", "Ge", "Ge", "Ge", "Ga", "Ge", "Ge", "Ge", "Ge", "Ge", "Ge", "Ge", "Ge", "Ge", "Ge", "Ge", "Ge", "Ge", "Ge", "Ge", "Ge", "Ge", "Ge", "Ge", "Ge", "Ge", "Ge", "Ge", "Ge", "Ge", "Ge", "Ge", "Ge", "Ge", "Ge", "Ge", "Ge", "Ge", "Ge", "Ge", "Ge", "Ge", "Ge", "Ge", "Ge", "Ge", "Ge", "Ge", "Ge", "Ge", "Ge", "Ge", "Ge", "Ge", "Ge", "Ge", "Ge", "Ge", "Ge", "Ge", "Ge", "Ge", "Ge", "Ge", "Ge", "Ge", "Ge", "Ge", "Ge", "Ge", "Ge", "Ge", "Ge", "Ge", "Ge", "Ge", "Ge", "Ge", "Ge", "Ge", "Ge", "Ge", "Ge", "Ge", "Ge", "Ge", "Ga", "Ge", "Ga", "Ga", "Ru", "Ru", "Ru", "Ru", "Ga", "Ga", "Ga", "Ga", "Ru", "Ru", "Ru", "Ru", "Ga", "Ga", "Ga", "Ga", "Ru", "Ru", "Ru", "Ru", "Ga", "Ga", "Ga", "Ga", "Ru", "Ru", "Ru", "Ru", "Ga", "Ga", "Ga", "Ga", "Ru", "Ru", "Ru", "Ru", "Ga", "Ga", "Ga", "Ga", "Ru", "Ru", "Ru", "Ru", "Ga", "Ga", "Ga", "Ga"], "cartesian_positions_angstrom": [[-6.258, 2.663, -15.266], [-0.193, 2.643, -15.272], [-3.212, 2.717, -15.195], [-9.255, 2.688, -15.16], [-10.729, 4.719, -14.586], [-7.759, 4.745, -14.576], [-4.704, 4.786, -14.585], [-1.692, 4.735, -14.59], [-0.198, 6.733, -13.928], [-9.218, -0.126, -13.739], [-6.291, -0.11, -13.728], [-3.224, -0.005, -13.653], [-1.648, 1.94, -13.345], [-4.78, 1.957, -13.347], [-10.754, 1.854, -13.29], [-7.764, 1.977, -13.242], [-6.192, 3.978, -12.625], [-0.124, 3.901, -12.508], [-3.165, 4.11, -12.506], [-9.198, 4.149, -12.372], [-10.825, 6.081, -11.964], [-4.778, 5.948, -11.961], [-1.554, 5.924, -11.921], [-7.738, 6.115, -11.819], [-0.248, 1.066, -11.232], [-3.134, 0.883, -11.018], [-4.685, 3.11, -10.871], [-10.648, 2.929, -10.777], [-1.672, 3.198, -10.74], [-7.586, 3.416, -10.681], [-8.008, -0.025, -9.012], [-0.002, 0.2, -8.883], [-3.94, 0.007, -8.711], [-6.04, 3.343, -8.616], [-10.101, 3.447, -8.445], [-1.981, 3.501, -8.369], [-8.053, 4.699, -7.847], [-6.042, 1.025, -7.838], [-9.989, 1.086, -7.802], [-12.044, 4.818, -7.797], [-4.048, 4.658, -7.803], [-1.964, 1.146, -7.714], [-6.02, 1.158, -5.325], [-8.027, 4.634, -5.325], [-2.007, 1.158, -5.325], [-4.013, 4.634, -5.325], [-10.033, 1.158, -5.325], [0.0, 4.634, -5.325], [-4.013, 2.317, -4.506], [-6.02, 5.793, -4.506], [0.0, 2.317, -4.506], [-2.007, 5.793, -4.506], [-8.027, 2.317, -4.506], [-10.033, 5.793, -4.506], [-4.013, 2.317, -2.048], [-6.02, 5.793, -2.048], [0.0, 2.317, -2.048], [-2.007, 5.793, -2.048], [-8.027, 2.317, -2.048], [-10.033, 5.793, -2.048], [-2.007, 3.476, -1.229], [-4.013, 6.951, -1.229], [-10.033, 3.476, -1.229], [0.0, 6.951, -1.229], [-6.02, 3.476, -1.229], [-8.027, 6.951, -1.229], [-2.007, 3.476, 1.229], [-4.013, 6.951, 1.229], [-10.033, 3.476, 1.229], [0.0, 6.951, 1.229], [-6.02, 3.476, 1.229], [-8.027, 6.951, 1.229], [0.0, 4.634, 2.048], [-2.007, 1.158, 2.048], [-8.027, 4.634, 2.048], [-10.033, 1.158, 2.048], [-4.013, 4.634, 2.048], [-6.02, 1.158, 2.048], [0.0, 4.634, 4.506], [-2.007, 1.158, 4.506], [-8.027, 4.634, 4.506], [-10.033, 1.158, 4.506], [-4.013, 4.634, 4.506], [-6.02, 1.158, 4.506], [-10.033, 5.793, 5.325], [0.0, 2.317, 5.325], [-6.02, 5.793, 5.325], [-8.027, 2.317, 5.325], [-2.007, 5.793, 5.325], [-4.013, 2.317, 5.325], [-4.019, 2.345, 7.721], [-6.1, 5.816, 7.786], [-1.932, 5.822, 7.79], [-12.03, 2.306, 7.815], [-8.047, 2.306, 7.826], [-10.037, 5.874, 7.848], [-4.018, 6.922, 8.459], [-2.025, 3.495, 8.559], [-6.01, 3.494, 8.571], [-10.048, 3.556, 8.68], [-12.006, 0.048, 8.84], [-8.065, 0.038, 8.837], [-4.047, 6.338, 10.816], [-2.746, 3.404, 10.888], [-5.25, 3.427, 10.894], [-8.795, 3.145, 11.03], [-11.247, 3.188, 11.035], [-8.483, 0.628, 11.35], [-11.613, 0.682, 11.36], [-5.696, 1.072, 11.651], [-2.354, 1.052, 11.65], [-8.461, 4.887, 12.794], [-11.576, 4.9, 12.843], [-2.469, 4.874, 12.862], [-5.615, 4.89, 12.876], [-10.053, 6.852, 13.163], [-4.011, 6.93, 13.301], [-0.966, 6.941, 13.349], [-7.067, 6.993, 13.362], [-8.531, 2.022, 14.133], [-11.547, 1.989, 14.143], [-2.522, 2.06, 14.184], [-5.527, 2.061, 14.189], [-10.045, 4.039, 14.646], [-4.022, 4.1, 14.732], [-0.97, 4.099, 14.736], [-7.06, 4.096, 14.78], [-8.555, 6.175, 15.41], [-5.522, 6.196, 15.426], [-2.522, 6.189, 15.426], [-11.533, 6.186, 15.44], [-10.036, 1.244, 16.043], [-4.021, 1.276, 16.097], [-1.013, 1.288, 16.1], [-7.034, 1.287, 16.11], [-5.518, 3.372, 16.761], [-8.545, 3.35, 16.747], [-11.538, 3.354, 16.731], [-2.524, 3.377, 16.753], [-7.03, 5.449, 17.398], [-10.04, 5.403, 17.355], [-1.017, 5.445, 17.399], [-4.023, 5.452, 17.413], [-5.526, 0.571, 18.074], [-8.54, 0.555, 18.049], [-11.546, 0.558, 18.052], [-2.514, 0.568, 18.076], [-7.028, 2.652, 18.735], [-10.046, 2.62, 18.685], [-1.019, 2.656, 18.723], [-4.018, 2.64, 18.722], [-5.545, 4.732, 19.372], [-8.523, 4.717, 19.352], [-11.551, 4.719, 19.353], [-2.512, 4.738, 19.378], [-7.032, 6.82, 20.051], [-10.039, 6.772, 19.991], [-1.006, 6.843, 20.065], [-4.021, 6.829, 20.07], [-5.532, 1.919, 20.719], [-8.527, 1.898, 20.678], [-11.569, 1.915, 20.69], [-2.504, 1.918, 20.738]]}, "structure_relaxed_in_r2scan": {"lattice_angstrom": [[0.0, 6.951, 0.0], [-12.04, 0.0, 0.0], [2.246, 1.368, 36.483]], "species": ["Ru", "Ru", "Ru", "Ru", "Ga", "Ga", "Ga", "Ga", "Ru", "Ru", "Ru", "Ru", "Ga", "Ga", "Ga", "Ga", "Ru", "Ru", "Ru", "Ru", "Ge", "Ga", "Ga", "Ge", "Ru", "Ge", "Ge", "Ge", "Ge", "Ga", "Ge", "Ge", "Ge", "Ge", "Ge", "Ge", "Ge", "Ge", "Ge", "Ge", "Ge", "Ge", "Ge", "Ge", "Ge", "Ge", "Ge", "Ge", "Ge", "Ge", "Ge", "Ge", "Ge", "Ge", "Ge", "Ge", "Ge", "Ge", "Ge", "Ge", "Ge", "Ge", "Ge", "Ge", "Ge", "Ge", "Ge", "Ge", "Ge", "Ge", "Ge", "Ge", "Ge", "Ge", "Ge", "Ge", "Ge", "Ge", "Ge", "Ge", "Ge", "Ge", "Ge", "Ge", "Ge", "Ge", "Ge", "Ge", "Ge", "Ge", "Ge", "Ge", "Ge", "Ge", "Ge", "Ge", "Ge", "Ge", "Ge", "Ge", "Ge", "Ge", "Ge", "Ge", "Ge", "Ge", "Ge", "Ge", "Ge", "Ge", "Ge", "Ga", "Ge", "Ga", "Ga", "Ru", "Ru", "Ru", "Ru", "Ga", "Ga", "Ga", "Ga", "Ru", "Ru", "Ru", "Ru", "Ga", "Ga", "Ga", "Ga", "Ru", "Ru", "Ru", "Ru", "Ga", "Ga", "Ga", "Ga", "Ru", "Ru", "Ru", "Ru", "Ga", "Ga", "Ga", "Ga", "Ru", "Ru", "Ru", "Ru", "Ga", "Ga", "Ga", "Ga", "Ru", "Ru", "Ru", "Ru", "Ga", "Ga", "Ga", "Ga"], "cartesian_positions_angstrom": [[-6.326, 2.602, -15.271], [-0.234, 2.623, -15.269], [-3.277, 2.71, -15.126], [-9.318, 2.685, -15.133], [-10.755, 4.731, -14.535], [-7.811, 4.73, -14.528], [-4.733, 4.811, -14.55], [-1.712, 4.712, -14.547], [-0.258, 6.718, -13.91], [-9.278, -0.08, -13.73], [-6.382, -0.125, -13.67], [-3.285, 0.025, -13.567], [-1.673, 1.962, -13.324], [-4.872, 1.93, -13.31], [-10.815, 1.853, -13.256], [-7.829, 2.019, -13.21], [-6.19, 3.963, -12.67], [-0.123, 3.91, -12.479], [-3.192, 4.121, -12.482], [-9.185, 4.226, -12.33], [-10.87, 6.118, -11.924], [-4.852, 5.933, -11.889], [-1.565, 5.912, -11.885], [-7.846, 6.281, -11.73], [-0.355, 1.103, -11.233], [-3.155, 0.917, -11.036], [-4.738, 3.114, -10.854], [-10.688, 2.954, -10.759], [-1.671, 3.278, -10.708], [-7.54, 3.586, -10.668], [-8.007, -0.016, -8.964], [-0.019, 0.227, -8.887], [-3.958, 0.028, -8.727], [-5.959, 3.37, -8.572], [-10.111, 3.437, -8.434], [-1.985, 3.509, -8.346], [-8.046, 4.684, -7.856], [-6.032, 1.038, -7.838], [-10.009, 1.073, -7.799], [-12.046, 4.843, -7.791], [-4.016, 4.7, -7.774], [-1.98, 1.138, -7.718], [-6.02, 1.158, -5.325], [-8.027, 4.634, -5.325], [-2.007, 1.158, -5.325], [-4.013, 4.634, -5.325], [-10.033, 1.158, -5.325], [0.0, 4.634, -5.325], [-4.013, 2.317, -4.506], [-6.02, 5.793, -4.506], [0.0, 2.317, -4.506], [-2.007, 5.793, -4.506], [-8.027, 2.317, -4.506], [-10.033, 5.793, -4.506], [-4.013, 2.317, -2.048], [-6.02, 5.793, -2.048], [0.0, 2.317, -2.048], [-2.007, 5.793, -2.048], [-8.027, 2.317, -2.048], [-10.033, 5.793, -2.048], [-2.007, 3.476, -1.229], [-4.013, 6.951, -1.229], [-10.033, 3.476, -1.229], [0.0, 6.951, -1.229], [-6.02, 3.476, -1.229], [-8.027, 6.951, -1.229], [-2.007, 3.476, 1.229], [-4.013, 6.951, 1.229], [-10.033, 3.476, 1.229], [0.0, 6.951, 1.229], [-6.02, 3.476, 1.229], [-8.027, 6.951, 1.229], [0.0, 4.634, 2.048], [-2.007, 1.158, 2.048], [-8.027, 4.634, 2.048], [-10.033, 1.158, 2.048], [-4.013, 4.634, 2.048], [-6.02, 1.158, 2.048], [0.0, 4.634, 4.506], [-2.007, 1.158, 4.506], [-8.027, 4.634, 4.506], [-10.033, 1.158, 4.506], [-4.013, 4.634, 4.506], [-6.02, 1.158, 4.506], [-10.033, 5.793, 5.325], [0.0, 2.317, 5.325], [-6.02, 5.793, 5.325], [-8.027, 2.317, 5.325], [-2.007, 5.793, 5.325], [-4.013, 2.317, 5.325], [-4.012, 2.371, 7.72], [-6.069, 5.84, 7.793], [-1.954, 5.844, 7.797], [-12.04, 2.303, 7.81], [-8.023, 2.295, 7.809], [-10.033, 5.87, 7.835], [-4.012, 6.969, 8.517], [-2.019, 3.511, 8.537], [-6.007, 3.508, 8.535], [-10.032, 3.54, 8.641], [-12.01, 0.039, 8.811], [-8.055, 0.027, 8.808], [-4.036, 6.113, 10.832], [-2.762, 3.379, 10.849], [-5.266, 3.402, 10.849], [-8.8, 3.112, 10.982], [-11.233, 3.156, 11.008], [-8.452, 0.598, 11.305], [-11.646, 0.658, 11.321], [-5.67, 1.013, 11.584], [-2.368, 0.998, 11.586], [-8.466, 4.854, 12.758], [-11.568, 4.876, 12.817], [-2.466, 4.839, 12.824], [-5.624, 4.865, 12.83], [-10.05, 6.83, 13.097], [-4.015, 6.916, 13.263], [-0.951, 6.917, 13.329], [-7.09, 6.983, 13.333], [-8.52, 2.043, 14.102], [-11.571, 1.985, 14.108], [-2.522, 2.048, 14.126], [-5.521, 2.046, 14.132], [-10.061, 4.066, 14.683], [-4.036, 4.081, 14.714], [-0.964, 4.084, 14.713], [-7.072, 4.094, 14.756], [-8.566, 6.189, 15.341], [-5.526, 6.201, 15.34], [-2.517, 6.186, 15.345], [-11.543, 6.2, 15.385], [-10.038, 1.273, 15.997], [-4.017, 1.274, 16.047], [-1.025, 1.292, 16.08], [-7.03, 1.29, 16.075], [-5.529, 3.363, 16.715], [-8.549, 3.351, 16.719], [-11.552, 3.359, 16.713], [-2.515, 3.382, 16.699], [-7.024, 5.472, 17.336], [-10.046, 5.434, 17.313], [-1.032, 5.478, 17.364], [-4.025, 5.457, 17.333], [-5.519, 0.572, 18.033], [-8.549, 0.57, 18.005], [-11.54, 0.579, 18.014], [-2.521, 0.564, 18.05], [-7.022, 2.673, 18.698], [-10.046, 2.643, 18.665], [-1.036, 2.677, 18.694], [-4.006, 2.625, 18.655], [-5.548, 4.756, 19.304], [-8.52, 4.755, 19.291], [-11.572, 4.748, 19.311], [-2.521, 4.767, 19.333], [-7.031, 6.835, 19.994], [-10.039, 6.794, 19.951], [-0.992, 6.868, 20.035], [-4.032, 6.828, 20.037], [-5.542, 1.932, 20.677], [-8.521, 1.92, 20.646], [-11.595, 1.957, 20.664], [-2.515, 1.928, 20.719]]}}, {"contact_face": "(100)", "contact_strains_percent": [4.3, -5.3], "area_angstrom2": 97.6, "formula": "Ga55Ge108Ru55", "electron_barrier_eV": 0.69, "hole_barrier_eV": -0.04, "interface_energy_J_per_m2": 0.7, "k_mesh": [4, 2, 1], "largest_force_eV_per_angstrom": 0.104, "relaxation_settled": true, "thickest_mixed_layer_angstrom": 0.0, "contact_atoms": 110, "contact_atoms_over_3.6_angstrom_from_the_semiconductors": 77, "structure_from_the_learned_potential": {"lattice_angstrom": [[0.0, 6.951, 0.0], [-14.047, -3.476, 0.0], [-0.311, 1.593, 40.376]], "species": ["Ru", "Ru", "Ru", "Ru", "Ru", "Ru", "Ru", "Ru", "Ru", "Ru", "Ru", "Ga", "Ga", "Ga", "Ga", "Ga", "Ga", "Ga", "Ga", "Ga", "Ga", "Ga", "Ru", "Ru", "Ru", "Ru", "Ru", "Ru", "Ru", "Ru", "Ru", "Ru", "Ge", "Ge", "Ge", "Ge", "Ge", "Ge", "Ge", "Ge", "Ge", "Ge", "Ge", "Ge", "Ge", "Ge", "Ge", "Ge", "Ge", "Ge", "Ge", "Ge", "Ge", "Ge", "Ge", "Ge", "Ge", "Ge", "Ge", "Ge", "Ge", "Ge", "Ge", "Ge", "Ge", "Ge", "Ge", "Ge", "Ge", "Ge", "Ge", "Ge", "Ge", "Ge", "Ge", "Ge", "Ge", "Ge", "Ge", "Ge", "Ge", "Ge", "Ge", "Ge", "Ge", "Ge", "Ge", "Ge", "Ge", "Ge", "Ge", "Ge", "Ge", "Ge", "Ge", "Ge", "Ge", "Ge", "Ge", "Ge", "Ge", "Ge", "Ge", "Ge", "Ge", "Ge", "Ge", "Ge", "Ge", "Ge", "Ge", "Ge", "Ge", "Ge", "Ge", "Ge", "Ge", "Ge", "Ge", "Ge", "Ge", "Ge", "Ge", "Ge", "Ge", "Ge", "Ge", "Ge", "Ge", "Ge", "Ge", "Ge", "Ge", "Ge", "Ge", "Ge", "Ge", "Ge", "Ge", "Ge", "Ru", "Ga", "Ga", "Ga", "Ga", "Ga", "Ga", "Ga", "Ga", "Ga", "Ga", "Ga", "Ru", "Ru", "Ru", "Ru", "Ru", "Ru", "Ru", "Ru", "Ru", "Ru", "Ru", "Ga", "Ga", "Ga", "Ga", "Ga", "Ga", "Ga", "Ga", "Ga", "Ga", "Ga", "Ru", "Ru", "Ru", "Ru", "Ru", "Ru", "Ru", "Ru", "Ru", "Ru", "Ru", "Ga", "Ga", "Ga", "Ga", "Ga", "Ga", "Ga", "Ga", "Ga", "Ga", "Ga", "Ru", "Ru", "Ru", "Ru", "Ru", "Ru", "Ru", "Ru", "Ru", "Ru", "Ru", "Ga", "Ga", "Ga", "Ga", "Ga", "Ga", "Ga", "Ga", "Ga", "Ga", "Ga"], "cartesian_positions_angstrom": [[-2.78, 3.966, -15.649], [-4.071, -0.136, -15.688], [-5.374, 2.73, -15.665], [-6.659, -1.371, -15.635], [-1.517, 1.12, -15.594], [-7.95, 1.478, -15.593], [-0.232, 5.242, -15.568], [-10.487, 0.21, -15.565], [-13.014, -1.066, -15.55], [-11.75, 3.065, -15.542], [-9.199, 4.343, -15.531], [-4.753, 4.717, -14.257], [-3.432, 1.916, -14.203], [-6.043, 0.666, -14.247], [-2.141, 5.987, -14.143], [-0.891, 3.179, -14.108], [-7.253, 3.545, -14.13], [-9.84, 2.304, -14.091], [-13.678, -3.126, -14.08], [-12.389, 0.995, -14.051], [-8.515, -0.518, -14.092], [-11.093, -1.811, -14.033], [-2.86, 3.957, -12.586], [-4.179, -0.251, -12.773], [-1.622, 1.1, -12.468], [-5.322, 2.519, -12.634], [-11.732, 3.09, -12.437], [-8.016, 1.744, -12.392], [-0.266, 5.208, -12.38], [-10.423, 0.291, -12.456], [-8.963, 4.555, -12.373], [-13.09, -1.08, -12.4], [-6.088, 0.483, -11.484], [-4.915, 4.75, -11.546], [-2.344, 6.016, -11.129], [-1.055, 3.179, -11.08], [-11.057, -1.779, -11.171], [-13.744, -3.163, -11.068], [-7.077, 3.579, -11.033], [-3.571, 1.723, -11.1], [-12.348, 0.935, -11.058], [-9.843, 2.547, -10.998], [-8.461, -0.393, -11.028], [-4.002, 4.671, -7.952], [-3.842, 0.106, -8.883], [-1.893, 3.468, -8.691], [-10.014, 3.375, -8.618], [-6.125, 3.452, -8.683], [-13.994, -3.404, -8.606], [-12.066, 0.121, -8.657], [-8.089, -0.09, -8.585], [-11.994, -2.264, -7.84], [-5.985, 1.094, -7.882], [-1.944, 1.203, -7.757], [-14.043, 1.232, -7.756], [-10.047, 1.119, -7.725], [-8.06, 4.577, -7.738], [-8.027, 4.634, -5.325], [-4.013, 4.634, -5.325], [-6.02, 1.158, -5.325], [0.0, 4.634, -5.325], [-2.007, 1.158, -5.325], [-10.033, 1.158, -5.325], [-12.04, -2.317, -5.325], [-6.02, -1.158, -4.506], [-2.007, 5.793, -4.506], [-4.013, 2.317, -4.506], [-12.04, 2.317, -4.506], [0.0, 2.317, -4.506], [-8.027, 2.317, -4.506], [-10.033, -1.158, -4.506], [-6.02, -1.158, -2.048], [-2.007, 5.793, -2.048], [-4.013, 2.317, -2.048], [-12.04, 2.317, -2.048], [0.0, 2.317, -2.048], [-8.027, 2.317, -2.048], [-10.033, -1.158, -2.048], [-4.013, 0.0, -1.229], [0.0, 6.951, -1.229], [-2.007, 3.476, -1.229], [-10.033, 3.476, -1.229], [-12.04, 0.0, -1.229], [-6.02, 3.476, -1.229], [-8.027, 0.0, -1.229], [-4.013, 0.0, 1.229], [0.0, 6.951, 1.229], [-2.007, 3.476, 1.229], [-10.033, 3.476, 1.229], [-12.04, 0.0, 1.229], [-6.02, 3.476, 1.229], [-8.027, 0.0, 1.229], [-2.007, 1.158, 2.048], [-12.04, -2.317, 2.048], [0.0, 4.634, 2.048], [-8.027, 4.634, 2.048], [-10.033, 1.158, 2.048], [-4.013, 4.634, 2.048], [-6.02, 1.158, 2.048], [-2.007, 1.158, 4.506], [-12.04, -2.317, 4.506], [0.0, 4.634, 4.506], [-8.027, 4.634, 4.506], [-10.033, 1.158, 4.506], [-4.013, 4.634, 4.506], [-6.02, 1.158, 4.506], [0.0, 2.317, 5.325], [-10.033, -1.158, 5.325], [-12.04, 2.317, 5.325], [-6.02, -1.158, 5.325], [-8.027, 2.317, 5.325], [-2.007, 5.793, 5.325], [-4.013, 2.317, 5.325], [-6.029, -1.144, 7.744], [-4.007, 2.295, 7.762], [-8.1, 2.349, 7.781], [-13.998, -1.17, 7.794], [-1.961, 5.814, 7.812], [-10.085, -1.169, 7.807], [-12.04, 2.29, 7.837], [-6.038, 3.473, 8.476], [-8.051, 0.011, 8.519], [-1.985, 3.459, 8.537], [-4.023, -0.028, 8.61], [-13.992, 3.498, 8.724], [-10.089, 3.498, 8.748], [-12.047, -0.017, 8.785], [-6.052, 3.498, 10.885], [-8.042, 0.033, 10.944], [-2.011, 3.43, 10.97], [-4.049, -0.04, 11.09], [-13.814, -3.34, 11.248], [-10.249, 3.614, 11.304], [-12.088, -0.22, 11.377], [-8.009, 4.681, 11.765], [-1.995, 1.091, 11.804], [-6.082, 1.238, 11.828], [-4.044, 4.506, 11.836], [-0.088, 4.696, 11.879], [-9.995, 1.178, 11.892], [-12.05, -2.329, 12.734], [-7.615, 5.048, 14.179], [-6.316, 2.143, 14.197], [-3.779, 3.628, 14.2], [-1.126, 4.814, 14.201], [-8.948, 0.999, 14.204], [-2.433, 0.757, 14.21], [-12.698, 2.644, 14.225], [-11.405, -0.333, 14.237], [-13.951, -1.532, 14.234], [-10.174, 3.856, 14.274], [-5.038, -0.582, 14.386], [-8.247, 3.012, 15.648], [-1.815, 2.786, 15.653], [-3.063, 5.617, 15.669], [-4.371, 1.511, 15.679], [-7.002, 0.171, 15.694], [-13.299, 0.563, 15.712], [-5.703, 4.28, 15.694], [-10.818, 1.756, 15.731], [-9.499, -1.061, 15.732], [-0.562, -0.1, 15.764], [-12.068, -2.314, 15.784], [-5.034, -0.582, 17.199], [-3.754, 3.547, 17.2], [-6.318, 2.243, 17.204], [-10.136, 3.828, 17.236], [-13.984, -1.505, 17.236], [-8.873, 1.002, 17.239], [-2.484, 0.712, 17.227], [-7.593, -1.872, 17.233], [-1.197, 4.79, 17.237], [-11.416, -0.278, 17.258], [-12.697, 2.589, 17.264], [-6.948, 0.207, 18.724], [-5.67, 4.317, 18.717], [-4.403, 1.475, 18.711], [-9.503, -1.061, 18.745], [-8.225, 3.05, 18.728], [-12.06, -2.315, 18.755], [-10.781, 1.789, 18.744], [-0.569, -0.099, 18.748], [-13.335, 0.526, 18.74], [-3.123, 5.584, 18.711], [-1.849, 2.742, 18.723], [-6.317, 2.266, 20.233], [-5.034, -0.582, 20.228], [-3.757, 3.527, 20.228], [-8.87, 1.0, 20.246], [-7.592, -1.844, 20.241], [-11.42, -0.262, 20.258], [-10.148, 3.844, 20.252], [-13.972, -1.525, 20.252], [-12.697, 2.582, 20.257], [-2.48, 0.682, 20.236], [-1.198, 4.79, 20.242], [-6.959, 0.214, 21.74], [-5.677, 4.321, 21.725], [-4.394, 1.47, 21.716], [-9.514, -1.047, 21.768], [-8.241, 3.062, 21.754], [-12.06, -2.313, 21.778], [-10.789, 1.796, 21.765], [-0.556, -0.111, 21.762], [-13.328, 0.524, 21.767], [-3.108, 5.572, 21.729], [-1.835, 2.731, 21.744], [-6.32, 2.271, 23.223], [-5.026, -0.586, 23.215], [-3.75, 3.518, 23.228], [-8.892, 1.014, 23.258], [-7.613, -1.842, 23.246], [-11.419, -0.258, 23.292], [-10.162, 3.865, 23.283], [-13.964, -1.527, 23.276], [-12.69, 2.587, 23.285], [-2.46, 0.672, 23.239], [-1.18, 4.776, 23.26]]}, "structure_relaxed_in_r2scan": {"lattice_angstrom": [[0.0, 6.951, 0.0], [-14.047, -3.476, 0.0], [-0.307, 1.59, 40.368]], "species": ["Ru", "Ru", "Ru", "Ru", "Ru", "Ru", "Ru", "Ru", "Ru", "Ru", "Ru", "Ga", "Ga", "Ga", "Ga", "Ga", "Ga", "Ga", "Ga", "Ga", "Ga", "Ga", "Ru", "Ru", "Ru", "Ru", "Ru", "Ru", "Ru", "Ru", "Ru", "Ru", "Ge", "Ge", "Ge", "Ge", "Ge", "Ge", "Ge", "Ge", "Ge", "Ge", "Ge", "Ge", "Ge", "Ge", "Ge", "Ge", "Ge", "Ge", "Ge", "Ge", "Ge", "Ge", "Ge", "Ge", "Ge", "Ge", "Ge", "Ge", "Ge", "Ge", "Ge", "Ge", "Ge", "Ge", "Ge", "Ge", "Ge", "Ge", "Ge", "Ge", "Ge", "Ge", "Ge", "Ge", "Ge", "Ge", "Ge", "Ge", "Ge", "Ge", "Ge", "Ge", "Ge", "Ge", "Ge", "Ge", "Ge", "Ge", "Ge", "Ge", "Ge", "Ge", "Ge", "Ge", "Ge", "Ge", "Ge", "Ge", "Ge", "Ge", "Ge", "Ge", "Ge", "Ge", "Ge", "Ge", "Ge", "Ge", "Ge", "Ge", "Ge", "Ge", "Ge", "Ge", "Ge", "Ge", "Ge", "Ge", "Ge", "Ge", "Ge", "Ge", "Ge", "Ge", "Ge", "Ge", "Ge", "Ge", "Ge", "Ge", "Ge", "Ge", "Ge", "Ge", "Ge", "Ge", "Ge", "Ge", "Ru", "Ga", "Ga", "Ga", "Ga", "Ga", "Ga", "Ga", "Ga", "Ga", "Ga", "Ga", "Ru", "Ru", "Ru", "Ru", "Ru", "Ru", "Ru", "Ru", "Ru", "Ru", "Ru", "Ga", "Ga", "Ga", "Ga", "Ga", "Ga", "Ga", "Ga", "Ga", "Ga", "Ga", "Ru", "Ru", "Ru", "Ru", "Ru", "Ru", "Ru", "Ru", "Ru", "Ru", "Ru", "Ga", "Ga", "Ga", "Ga", "Ga", "Ga", "Ga", "Ga", "Ga", "Ga", "Ga", "Ru", "Ru", "Ru", "Ru", "Ru", "Ru", "Ru", "Ru", "Ru", "Ru", "Ru", "Ga", "Ga", "Ga", "Ga", "Ga", "Ga", "Ga", "Ga", "Ga", "Ga", "Ga"], "cartesian_positions_angstrom": [[-2.781, 3.966, -15.647], [-4.081, -0.139, -15.669], [-5.386, 2.742, -15.667], [-6.675, -1.378, -15.634], [-1.526, 1.118, -15.593], [-7.957, 1.468, -15.6], [-0.234, 5.238, -15.582], [-10.503, 0.209, -15.571], [-13.019, -1.071, -15.563], [-11.767, 3.069, -15.553], [-9.208, 4.339, -15.525], [-4.766, 4.706, -14.224], [-3.436, 1.934, -14.174], [-6.059, 0.665, -14.225], [-2.129, 5.983, -14.119], [-0.891, 3.179, -14.084], [-7.262, 3.551, -14.109], [-9.866, 2.307, -14.086], [-13.688, -3.126, -14.055], [-12.4, 0.987, -14.031], [-8.519, -0.507, -14.068], [-11.108, -1.808, -14.0], [-2.862, 3.987, -12.58], [-4.168, -0.236, -12.788], [-1.62, 1.101, -12.459], [-5.346, 2.522, -12.643], [-11.749, 3.072, -12.433], [-8.045, 1.764, -12.422], [-0.25, 5.197, -12.38], [-10.434, 0.298, -12.473], [-8.994, 4.567, -12.394], [-13.109, -1.097, -12.385], [-6.101, 0.504, -11.501], [-4.88, 4.75, -11.49], [-2.325, 6.023, -11.096], [-1.088, 3.187, -11.056], [-11.07, -1.777, -11.138], [-13.76, -3.171, -11.045], [-7.08, 3.608, -11.052], [-3.598, 1.692, -11.092], [-12.346, 0.911, -11.04], [-9.861, 2.56, -10.987], [-8.466, -0.384, -11.043], [-3.999, 4.656, -7.955], [-3.823, 0.08, -8.854], [-1.873, 3.473, -8.666], [-10.005, 3.404, -8.619], [-6.124, 3.46, -8.688], [-13.987, -3.388, -8.589], [-12.044, 0.137, -8.64], [-8.074, -0.074, -8.605], [-11.986, -2.25, -7.837], [-5.977, 1.092, -7.896], [-1.943, 1.199, -7.747], [-14.028, 1.235, -7.746], [-10.024, 1.142, -7.728], [-8.05, 4.592, -7.744], [-8.027, 4.634, -5.325], [-4.013, 4.634, -5.325], [-6.02, 1.158, -5.325], [0.0, 4.634, -5.325], [-2.007, 1.158, -5.325], [-10.033, 1.158, -5.325], [-12.04, -2.317, -5.325], [-6.02, -1.158, -4.506], [-2.007, 5.793, -4.506], [-4.013, 2.317, -4.506], [-12.04, 2.317, -4.506], [0.0, 2.317, -4.506], [-8.027, 2.317, -4.506], [-10.033, -1.158, -4.506], [-6.02, -1.158, -2.048], [-2.007, 5.793, -2.048], [-4.013, 2.317, -2.048], [-12.04, 2.317, -2.048], [0.0, 2.317, -2.048], [-8.027, 2.317, -2.048], [-10.033, -1.158, -2.048], [-4.013, 0.0, -1.229], [0.0, 6.951, -1.229], [-2.007, 3.476, -1.229], [-10.033, 3.476, -1.229], [-12.04, 0.0, -1.229], [-6.02, 3.476, -1.229], [-8.027, 0.0, -1.229], [-4.013, 0.0, 1.229], [0.0, 6.951, 1.229], [-2.007, 3.476, 1.229], [-10.033, 3.476, 1.229], [-12.04, 0.0, 1.229], [-6.02, 3.476, 1.229], [-8.027, 0.0, 1.229], [-2.007, 1.158, 2.048], [-12.04, -2.317, 2.048], [0.0, 4.634, 2.048], [-8.027, 4.634, 2.048], [-10.033, 1.158, 2.048], [-4.013, 4.634, 2.048], [-6.02, 1.158, 2.048], [-2.007, 1.158, 4.506], [-12.04, -2.317, 4.506], [0.0, 4.634, 4.506], [-8.027, 4.634, 4.506], [-10.033, 1.158, 4.506], [-4.013, 4.634, 4.506], [-6.02, 1.158, 4.506], [0.0, 2.317, 5.325], [-10.033, -1.158, 5.325], [-12.04, 2.317, 5.325], [-6.02, -1.158, 5.325], [-8.027, 2.317, 5.325], [-2.007, 5.793, 5.325], [-4.013, 2.317, 5.325], [-6.021, -1.148, 7.742], [-4.006, 2.288, 7.77], [-8.084, 2.346, 7.784], [-13.991, -1.172, 7.798], [-1.964, 5.815, 7.824], [-10.075, -1.167, 7.818], [-12.033, 2.298, 7.846], [-6.028, 3.476, 8.448], [-8.031, 0.007, 8.499], [-1.979, 3.455, 8.506], [-4.027, -0.036, 8.608], [-13.989, 3.499, 8.72], [-10.07, 3.492, 8.743], [-12.04, -0.012, 8.782], [-6.047, 3.482, 10.852], [-8.024, 0.004, 10.928], [-2.003, 3.408, 10.936], [-4.053, -0.067, 11.099], [-13.803, -3.34, 11.246], [-10.239, 3.592, 11.298], [-12.088, -0.207, 11.374], [-7.996, 4.664, 11.754], [-1.993, 1.085, 11.774], [-6.082, 1.25, 11.812], [-4.031, 4.458, 11.804], [-0.09, 4.704, 11.809], [-9.976, 1.159, 11.831], [-12.015, -2.322, 12.726], [-7.602, 5.041, 14.162], [-6.315, 2.125, 14.178], [-3.786, 3.639, 14.17], [-1.095, 4.817, 14.186], [-8.966, 0.996, 14.192], [-2.422, 0.757, 14.189], [-12.71, 2.641, 14.21], [-11.439, -0.317, 14.22], [-13.947, -1.525, 14.254], [-10.182, 3.796, 14.259], [-5.052, -0.581, 14.407], [-8.254, 3.008, 15.615], [-1.814, 2.802, 15.629], [-3.049, 5.631, 15.636], [-4.358, 1.522, 15.659], [-7.023, 0.157, 15.7], [-13.286, 0.549, 15.745], [-5.709, 4.27, 15.694], [-10.845, 1.759, 15.737], [-9.526, -1.086, 15.666], [-0.549, -0.092, 15.758], [-12.074, -2.315, 15.794], [-5.032, -0.582, 17.176], [-3.746, 3.552, 17.169], [-6.325, 2.238, 17.17], [-10.138, 3.82, 17.214], [-13.991, -1.498, 17.234], [-8.884, 0.99, 17.204], [-2.485, 0.712, 17.204], [-7.609, -1.877, 17.201], [-1.202, 4.796, 17.22], [-11.407, -0.285, 17.257], [-12.704, 2.592, 17.271], [-6.952, 0.214, 18.724], [-5.671, 4.318, 18.711], [-4.41, 1.474, 18.71], [-9.496, -1.071, 18.736], [-8.227, 3.052, 18.728], [-12.059, -2.315, 18.758], [-10.776, 1.78, 18.744], [-0.578, -0.089, 18.757], [-13.343, 0.528, 18.757], [-3.122, 5.58, 18.715], [-1.859, 2.739, 18.733], [-6.317, 2.271, 20.221], [-5.036, -0.585, 20.216], [-3.769, 3.523, 20.22], [-8.865, 0.995, 20.235], [-7.585, -1.846, 20.227], [-11.418, -0.265, 20.247], [-10.143, 3.843, 20.242], [-13.978, -1.524, 20.245], [-12.696, 2.582, 20.246], [-2.495, 0.681, 20.23], [-1.206, 4.791, 20.235], [-6.954, 0.212, 21.733], [-5.681, 4.318, 21.725], [-4.401, 1.466, 21.716], [-9.51, -1.047, 21.754], [-8.238, 3.061, 21.749], [-12.062, -2.316, 21.762], [-10.784, 1.793, 21.751], [-0.564, -0.112, 21.75], [-13.333, 0.522, 21.758], [-3.116, 5.565, 21.73], [-1.842, 2.731, 21.743], [-6.321, 2.265, 23.24], [-5.028, -0.587, 23.231], [-3.756, 3.513, 23.241], [-8.898, 1.012, 23.265], [-7.621, -1.842, 23.256], [-11.418, -0.262, 23.29], [-10.167, 3.864, 23.286], [-13.97, -1.529, 23.272], [-12.692, 2.583, 23.277], [-2.466, 0.672, 23.247], [-1.182, 4.773, 23.264]]}}, {"contact_face": "(100)", "contact_strains_percent": [-1.6, -5.3], "area_angstrom2": 83.7, "formula": "Ga50Ge94Ru47", "electron_barrier_eV": 0.68, "hole_barrier_eV": -0.03, "interface_energy_J_per_m2": 0.73, "rough_electron_barriers_at_the_semiconductors_upper_and_lower_faces_from_the_field_in_its_middle_eV": [0.62, 0.75], "k_mesh": [4, 4, 1], "largest_force_eV_per_angstrom": 0.057, "relaxation_settled": true, "thickest_mixed_layer_angstrom": 0.0, "contact_atoms": 97, "contact_atoms_over_3.6_angstrom_from_the_semiconductors": 70, "structure_from_the_learned_potential": {"lattice_angstrom": [[-8.027, 0.0, 0.0], [2.007, -10.427, 0.0], [-3.24, 4.059, 40.966]], "species": ["Ga", "Ga", "Ga", "Ga", "Ga", "Ga", "Ga", "Ga", "Ga", "Ga", "Ru", "Ru", "Ru", "Ru", "Ru", "Ru", "Ru", "Ru", "Ru", "Ru", "Ga", "Ga", "Ga", "Ga", "Ga", "Ga", "Ga", "Ga", "Ga", "Ga", "Ge", "Ge", "Ge", "Ge", "Ge", "Ge", "Ge", "Ge", "Ge", "Ge", "Ge", "Ge", "Ge", "Ge", "Ge", "Ge", "Ge", "Ge", "Ge", "Ge", "Ge", "Ge", "Ge", "Ge", "Ge", "Ge", "Ge", "Ge", "Ge", "Ge", "Ge", "Ge", "Ge", "Ge", "Ge", "Ge", "Ge", "Ge", "Ge", "Ge", "Ge", "Ge", "Ge", "Ge", "Ge", "Ge", "Ge", "Ge", "Ge", "Ge", "Ge", "Ge", "Ge", "Ge", "Ge", "Ge", "Ge", "Ge", "Ge", "Ge", "Ge", "Ge", "Ge", "Ge", "Ge", "Ge", "Ge", "Ge", "Ge", "Ge", "Ge", "Ge", "Ge", "Ge", "Ge", "Ge", "Ge", "Ge", "Ge", "Ge", "Ge", "Ge", "Ge", "Ge", "Ge", "Ge", "Ge", "Ge", "Ge", "Ge", "Ge", "Ge", "Ge", "Ge", "Ru", "Ru", "Ru", "Ru", "Ru", "Ru", "Ru", "Ga", "Ga", "Ga", "Ga", "Ga", "Ga", "Ga", "Ga", "Ga", "Ga", "Ru", "Ru", "Ru", "Ru", "Ru", "Ru", "Ru", "Ru", "Ru", "Ru", "Ga", "Ga", "Ga", "Ga", "Ga", "Ga", "Ga", "Ga", "Ga", "Ga", "Ru", "Ru", "Ru", "Ru", "Ru", "Ru", "Ru", "Ru", "Ru", "Ru", "Ga", "Ga", "Ga", "Ga", "Ga", "Ga", "Ga", "Ga", "Ga", "Ga", "Ru", "Ru", "Ru", "Ru", "Ru", "Ru", "Ru", "Ru", "Ru", "Ru"], "cartesian_positions_angstrom": [[-6.86, -4.9, -17.547], [-2.846, -4.9, -17.548], [-4.837, -7.016, -17.539], [-0.823, -7.016, -17.539], [-0.796, -2.81, -17.532], [-4.808, -2.81, -17.532], [-2.766, -0.739, -17.522], [-6.779, -0.739, -17.521], [-2.777, -9.08, -17.521], [1.237, -9.08, -17.52], [1.163, -6.966, -15.982], [-0.869, -4.924, -15.992], [-6.812, -2.822, -15.976], [-4.882, -4.924, -15.988], [-2.85, -6.966, -15.985], [-2.799, -2.822, -15.975], [-0.746, -9.115, -15.936], [-4.759, -9.115, -15.936], [-4.74, -0.707, -15.918], [-0.726, -0.707, -15.917], [-4.806, -2.84, -14.532], [-0.791, -2.841, -14.532], [-0.861, -7.022, -14.516], [-4.873, -7.022, -14.516], [1.278, -9.01, -14.388], [-6.932, -4.891, -14.402], [-2.918, -4.892, -14.402], [-2.735, -9.01, -14.389], [-6.712, -0.766, -14.344], [-2.699, -0.766, -14.344], [-6.087, -8.184, -12.022], [-2.073, -8.184, -12.023], [0.202, -4.629, -12.025], [-3.81, -4.629, -12.025], [-2.1, -1.121, -11.92], [-6.114, -1.121, -11.92], [-0.023, -6.962, -11.172], [-4.036, -6.962, -11.172], [-5.872, -3.46, -11.123], [-1.858, -3.46, -11.122], [-0.08, -0.01, -11.003], [-4.093, -0.01, -11.003], [-0.016, -6.953, -8.667], [-4.03, -6.954, -8.667], [-5.949, -3.478, -8.638], [-1.936, -3.478, -8.638], [-0.038, -0.002, -8.56], [-4.051, -0.002, -8.561], [-6.027, -5.798, -7.806], [-2.014, -5.798, -7.806], [-3.958, -2.33, -7.782], [0.056, -2.33, -7.782], [-4.047, -9.254, -7.776], [-0.034, -9.254, -7.777], [0.0, -2.317, -5.325], [0.0, -9.268, -5.325], [-4.013, -2.317, -5.325], [-4.013, -9.268, -5.325], [-6.02, -5.793, -5.325], [-2.007, -5.793, -5.325], [-6.02, -1.158, -4.506], [-6.02, -8.11, -4.506], [-2.007, -1.158, -4.506], [-2.007, -8.11, -4.506], [-4.013, -4.634, -4.506], [0.0, -4.634, -4.506], [-6.02, -1.158, -2.048], [-6.02, -8.11, -2.048], [-2.007, -1.158, -2.048], [-2.007, -8.11, -2.048], [-4.013, -4.634, -2.048], [0.0, -4.634, -2.048], [-4.013, 0.0, -1.229], [-4.013, -6.951, -1.229], [0.0, 0.0, -1.229], [0.0, -6.951, -1.229], [-2.007, -3.476, -1.229], [-6.02, -3.476, -1.229], [-4.013, 0.0, 1.229], [-4.013, -6.951, 1.229], [0.0, 0.0, 1.229], [0.0, -6.951, 1.229], [-2.007, -3.476, 1.229], [-6.02, -3.476, 1.229], [0.0, -9.268, 2.048], [-2.007, -5.793, 2.048], [-4.013, -9.268, 2.048], [-6.02, -5.793, 2.048], [0.0, -2.317, 2.048], [-4.013, -2.317, 2.048], [0.0, -9.268, 4.506], [-2.007, -5.793, 4.506], [-4.013, -9.268, 4.506], [-6.02, -5.793, 4.506], [0.0, -2.317, 4.506], [-4.013, -2.317, 4.506], [-6.02, -8.11, 5.325], [0.0, -4.634, 5.325], [-2.007, -8.11, 5.325], [-4.013, -4.634, 5.325], [-6.02, -1.158, 5.325], [-2.007, -1.158, 5.325], [-6.02, -8.087, 7.725], [-2.015, -8.098, 7.727], [0.014, -4.62, 7.755], [-3.999, -4.623, 7.776], [-2.006, -1.161, 7.917], [-0.009, -6.944, 8.498], [-4.013, -6.954, 8.538], [-2.014, -10.337, 8.707], [1.995, -10.31, 8.707], [-6.012, -3.595, 8.801], [-6.036, -1.176, 7.937], [-1.973, -3.572, 8.778], [-0.022, -7.087, 10.938], [-4.013, -7.13, 10.992], [-2.037, -4.864, 11.05], [-0.104, -2.826, 11.037], [-6.054, -4.824, 11.141], [-6.031, -9.405, 11.063], [-1.935, -9.427, 11.094], [-5.873, -1.152, 11.597], [-4.047, -2.813, 11.073], [-2.232, -0.658, 11.657], [-6.068, -7.208, 12.312], [-1.972, -7.237, 12.363], [-0.037, -4.994, 12.459], [-3.97, -9.327, 12.471], [-4.04, -5.0, 12.452], [-0.034, -0.862, 12.691], [-2.091, -2.845, 12.671], [-0.015, -7.157, 14.08], [-4.037, -7.126, 14.081], [-6.079, -9.177, 14.126], [-6.047, -5.008, 14.102], [-1.998, -9.203, 14.134], [0.03, -2.971, 14.146], [-2.031, -5.043, 14.131], [-5.998, -0.848, 14.242], [-4.106, -2.928, 14.147], [-2.076, -0.846, 14.283], [-6.053, -7.125, 15.616], [-2.021, -7.108, 15.622], [-0.011, -5.026, 15.64], [-4.051, -5.042, 15.634], [-4.033, -9.174, 15.676], [-0.036, -9.196, 15.702], [-0.019, -0.859, 15.705], [-4.045, -0.854, 15.747], [-6.034, -2.934, 15.715], [-2.04, -2.964, 15.715], [-4.035, -7.102, 17.208], [-4.035, -2.957, 17.253], [-6.043, -5.038, 17.222], [-0.021, -7.1, 17.216], [-2.037, -9.183, 17.245], [-6.059, -0.845, 17.267], [-0.033, -2.946, 17.24], [-2.03, -5.041, 17.215], [-6.04, -9.196, 17.231], [-2.023, -0.862, 17.264], [-6.039, -7.11, 18.764], [-6.05, -2.947, 18.797], [-0.022, -5.029, 18.771], [-2.027, -7.108, 18.767], [-4.04, -9.186, 18.782], [-0.03, -0.855, 18.8], [-2.033, -2.949, 18.793], [-4.035, -5.031, 18.772], [-0.022, -9.188, 18.792], [-4.042, -0.855, 18.804], [-4.028, -7.108, 20.329], [-4.044, -2.945, 20.338], [-6.038, -5.028, 20.33], [-0.014, -7.107, 20.328], [-2.031, -9.19, 20.335], [-6.056, -0.85, 20.339], [-0.033, -2.943, 20.34], [-2.024, -5.026, 20.332], [-6.043, -9.192, 20.337], [-2.041, -0.854, 20.341], [-6.029, -7.104, 21.882], [-6.054, -2.943, 21.887], [-0.013, -5.031, 21.885], [-2.015, -7.103, 21.883], [-4.036, -9.185, 21.887], [-0.041, -0.852, 21.884], [-2.041, -2.943, 21.889], [-4.027, -5.031, 21.884], [-0.024, -9.185, 21.889], [-4.054, -0.852, 21.882]]}, "structure_relaxed_in_r2scan": {"lattice_angstrom": [[-8.027, 0.0, 0.0], [2.007, -10.427, 0.0], [-3.263, 4.025, 41.079]], "species": ["Ga", "Ga", "Ga", "Ga", "Ga", "Ga", "Ga", "Ga", "Ga", "Ga", "Ru", "Ru", "Ru", "Ru", "Ru", "Ru", "Ru", "Ru", "Ru", "Ru", "Ga", "Ga", "Ga", "Ga", "Ga", "Ga", "Ga", "Ga", "Ga", "Ga", "Ge", "Ge", "Ge", "Ge", "Ge", "Ge", "Ge", "Ge", "Ge", "Ge", "Ge", "Ge", "Ge", "Ge", "Ge", "Ge", "Ge", "Ge", "Ge", "Ge", "Ge", "Ge", "Ge", "Ge", "Ge", "Ge", "Ge", "Ge", "Ge", "Ge", "Ge", "Ge", "Ge", "Ge", "Ge", "Ge", "Ge", "Ge", "Ge", "Ge", "Ge", "Ge", "Ge", "Ge", "Ge", "Ge", "Ge", "Ge", "Ge", "Ge", "Ge", "Ge", "Ge", "Ge", "Ge", "Ge", "Ge", "Ge", "Ge", "Ge", "Ge", "Ge", "Ge", "Ge", "Ge", "Ge", "Ge", "Ge", "Ge", "Ge", "Ge", "Ge", "Ge", "Ge", "Ge", "Ge", "Ge", "Ge", "Ge", "Ge", "Ge", "Ge", "Ge", "Ge", "Ge", "Ge", "Ge", "Ge", "Ge", "Ge", "Ge", "Ge", "Ge", "Ge", "Ru", "Ru", "Ru", "Ru", "Ru", "Ru", "Ru", "Ga", "Ga", "Ga", "Ga", "Ga", "Ga", "Ga", "Ga", "Ga", "Ga", "Ru", "Ru", "Ru", "Ru", "Ru", "Ru", "Ru", "Ru", "Ru", "Ru", "Ga", "Ga", "Ga", "Ga", "Ga", "Ga", "Ga", "Ga", "Ga", "Ga", "Ru", "Ru", "Ru", "Ru", "Ru", "Ru", "Ru", "Ru", "Ru", "Ru", "Ga", "Ga", "Ga", "Ga", "Ga", "Ga", "Ga", "Ga", "Ga", "Ga", "Ru", "Ru", "Ru", "Ru", "Ru", "Ru", "Ru", "Ru", "Ru", "Ru"], "cartesian_positions_angstrom": [[-6.845, -4.86, -17.567], [-2.834, -4.858, -17.573], [-4.808, -6.99, -17.559], [-0.791, -6.99, -17.565], [-0.777, -2.765, -17.566], [-4.789, -2.768, -17.56], [-2.742, -0.711, -17.536], [-6.76, -0.71, -17.537], [-2.743, -9.028, -17.532], [1.27, -9.03, -17.534], [1.195, -6.91, -16.014], [-0.862, -4.897, -15.976], [-6.804, -2.792, -16.04], [-4.869, -4.897, -15.965], [-2.81, -6.907, -16.026], [-2.78, -2.793, -16.031], [-0.702, -9.119, -15.927], [-4.72, -9.12, -15.926], [-4.715, -0.614, -15.896], [-0.703, -0.613, -15.884], [-4.792, -2.774, -14.601], [-0.775, -2.777, -14.59], [-0.813, -7.004, -14.555], [-4.823, -7.004, -14.566], [1.324, -8.937, -14.327], [-6.931, -4.834, -14.359], [-2.917, -4.834, -14.353], [-2.695, -8.941, -14.337], [-6.692, -0.78, -14.298], [-2.686, -0.784, -14.298], [-6.142, -8.256, -11.96], [-2.127, -8.253, -11.967], [0.251, -4.693, -11.979], [-3.762, -4.695, -11.975], [-2.152, -1.154, -11.888], [-6.164, -1.154, -11.888], [-0.067, -7.017, -11.148], [-4.081, -7.02, -11.149], [-5.835, -3.498, -11.111], [-1.822, -3.498, -11.11], [-0.126, -0.07, -10.958], [-4.14, -0.067, -10.959], [-0.042, -6.978, -8.651], [-4.055, -6.98, -8.652], [-5.937, -3.495, -8.631], [-1.924, -3.495, -8.63], [-0.054, -0.032, -8.534], [-4.067, -0.03, -8.535], [-6.046, -5.814, -7.813], [-2.033, -5.814, -7.812], [-3.952, -2.352, -7.778], [0.061, -2.353, -7.777], [-4.06, -9.28, -7.772], [-0.047, -9.279, -7.772], [0.0, -2.317, -5.325], [0.0, -9.268, -5.325], [-4.013, -2.317, -5.325], [-4.013, -9.268, -5.325], [-6.02, -5.793, -5.325], [-2.007, -5.793, -5.325], [-6.02, -1.158, -4.506], [-6.02, -8.11, -4.506], [-2.007, -1.158, -4.506], [-2.007, -8.11, -4.506], [-4.013, -4.634, -4.506], [0.0, -4.634, -4.506], [-6.02, -1.158, -2.048], [-6.02, -8.11, -2.048], [-2.007, -1.158, -2.048], [-2.007, -8.11, -2.048], [-4.013, -4.634, -2.048], [0.0, -4.634, -2.048], [-4.013, 0.0, -1.229], [-4.013, -6.951, -1.229], [0.0, 0.0, -1.229], [0.0, -6.951, -1.229], [-2.007, -3.476, -1.229], [-6.02, -3.476, -1.229], [-4.013, 0.0, 1.229], [-4.013, -6.951, 1.229], [0.0, 0.0, 1.229], [0.0, -6.951, 1.229], [-2.007, -3.476, 1.229], [-6.02, -3.476, 1.229], [0.0, -9.268, 2.048], [-2.007, -5.793, 2.048], [-4.013, -9.268, 2.048], [-6.02, -5.793, 2.048], [0.0, -2.317, 2.048], [-4.013, -2.317, 2.048], [0.0, -9.268, 4.506], [-2.007, -5.793, 4.506], [-4.013, -9.268, 4.506], [-6.02, -5.793, 4.506], [0.0, -2.317, 4.506], [-4.013, -2.317, 4.506], [-6.02, -8.11, 5.325], [0.0, -4.634, 5.325], [-2.007, -8.11, 5.325], [-4.013, -4.634, 5.325], [-6.02, -1.158, 5.325], [-2.007, -1.158, 5.325], [-6.026, -8.112, 7.719], [-2.016, -8.12, 7.722], [0.009, -4.632, 7.747], [-4.035, -4.646, 7.75], [-2.023, -1.184, 7.935], [-0.01, -6.961, 8.486], [-4.018, -6.975, 8.522], [-2.018, -10.348, 8.712], [1.98, -10.33, 8.706], [-6.023, -3.589, 8.784], [-6.04, -1.179, 7.946], [-2.013, -3.622, 8.694], [-0.02, -7.082, 10.929], [-4.006, -7.126, 10.974], [-2.034, -4.838, 10.995], [-0.055, -2.851, 11.098], [-6.06, -4.833, 11.142], [-6.043, -9.407, 11.067], [-1.917, -9.424, 11.096], [-5.844, -1.155, 11.662], [-4.073, -2.848, 11.068], [-2.2, -0.639, 11.656], [-6.061, -7.206, 12.31], [-1.975, -7.25, 12.359], [-0.052, -5.045, 12.464], [-3.978, -9.291, 12.436], [-4.02, -5.036, 12.444], [-0.006, -0.853, 12.721], [-2.088, -2.841, 12.627], [-0.009, -7.138, 14.067], [-4.031, -7.116, 14.049], [-6.077, -9.143, 14.098], [-6.05, -4.987, 14.063], [-1.991, -9.194, 14.106], [0.045, -2.983, 14.108], [-2.033, -5.042, 14.102], [-5.991, -0.825, 14.242], [-4.123, -2.917, 14.102], [-2.088, -0.835, 14.257], [-6.043, -7.105, 15.629], [-2.022, -7.095, 15.644], [-0.011, -5.007, 15.651], [-4.057, -5.018, 15.637], [-4.029, -9.143, 15.668], [-0.032, -9.177, 15.702], [-0.025, -0.839, 15.684], [-4.045, -0.833, 15.764], [-6.036, -2.919, 15.731], [-2.043, -2.956, 15.678], [-4.032, -7.085, 17.225], [-4.031, -2.944, 17.261], [-6.041, -5.024, 17.236], [-0.019, -7.09, 17.227], [-2.034, -9.172, 17.258], [-6.064, -0.833, 17.28], [-0.039, -2.926, 17.246], [-2.032, -5.024, 17.224], [-6.038, -9.188, 17.235], [-2.022, -0.855, 17.271], [-6.039, -7.107, 18.802], [-6.051, -2.942, 18.839], [-0.02, -5.017, 18.805], [-2.024, -7.102, 18.807], [-4.04, -9.176, 18.808], [-0.035, -0.843, 18.829], [-2.032, -2.941, 18.819], [-4.031, -5.022, 18.809], [-0.022, -9.178, 18.831], [-4.045, -0.847, 18.847], [-4.03, -7.102, 20.379], [-4.041, -2.938, 20.391], [-6.037, -5.024, 20.381], [-0.011, -7.098, 20.379], [-2.034, -9.187, 20.388], [-6.062, -0.843, 20.389], [-0.033, -2.935, 20.39], [-2.02, -5.018, 20.384], [-6.04, -9.188, 20.39], [-2.042, -0.849, 20.39], [-6.031, -7.092, 21.948], [-6.052, -2.939, 21.94], [-0.009, -5.031, 21.947], [-2.017, -7.091, 21.94], [-4.038, -9.182, 21.937], [-0.046, -0.853, 21.946], [-2.038, -2.936, 21.943], [-4.024, -5.034, 21.943], [-0.025, -9.182, 21.935], [-4.057, -0.853, 21.941]]}}], "notes_on_the_results": {"notes": ["at hole barriers under 0.02 eV the Fermi level is inside r²SCAN's own valence band, whose holes may hold the barrier up", "the search could add or remove atoms at the chemical potentials given, as if from a reservoir, and the interface energy includes what that gained; had the two crystals been their only source, with pure elements left over, the same cells would give 0.79 J/m², or less if those elements reacted in turn"]}, "run_times": ["structure search with the learned potential PET-MAD, 7 runs (87 to 218 atoms): 341 to 953 s each on 16 vCPUs (AMD EPYC, Intel Xeon).", "r²SCAN relaxation in our DFT code, 2 runs (159 to 163 atoms): 339 to 699 s each on 16 vCPUs (Intel Xeon).", "r²SCAN single point in our DFT code (159 atoms): 764 s on 16 vCPUs (AMD EPYC).", "r²SCAN single point in our DFT code (163 atoms): 165 s on 16 vCPUs (AMD EPYC).", "r²SCAN relaxation in our DFT code, 2 runs (191 to 218 atoms): 321 to 433 s each on 60 vCPUs (AMD EPYC, Intel Xeon).", "r²SCAN single point in our DFT code, 2 runs (191 to 218 atoms): 283 to 381 s each on 60 vCPUs (Intel Xeon)."]}